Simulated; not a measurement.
{"formula": "CuAuAl2Te4", "space_group": "I-4", "property": "piezoelectric response", "method": {"name": "r²SCAN+rVV10, from the Berry phases and stresses of strained cells, the Born charges and the vibrations at Γ, at 0 K, with the response to a field in r²SCAN", "program": "dft", "known_error": "In our tests of r²SCAN on three crystals like wurtzite, d₃₃ was 2 to 20% from the measured one, and a soft crystal's coefficients, or those whose electrons' and atoms' parts largely cancel, can be much further off."}, "notes": ["The coefficients are the independent ones of one domain, in Voigt's notation, with x along a and y in the plane of a and b. e is for a held strain, and d for a free crystal. Both change sign in the inverted crystal.", "The values leave out spin–orbit coupling.", "The remaining notes are on the crystal's structure and ground state.", "r²SCAN+rVV10 puts Cu's and Ag's filled d levels too high, so such a compound's gap is typically 0.6 to 1.1 eV too narrow, and can close.", "With spin–orbit coupling a gap in r²SCAN+rVV10 is usually too narrow, so it needn't be nearer the real one than the gap without."], "caution": "Some of these results are doubtful; see the notes after them.", "values": {"largest_longitudinal_e_C_per_m2": 0.05, "largest_longitudinal_d_pC_per_N": 0.9, "largest_shear_d_pC_per_N": 2.5, "size_of_hydrostatic_d_pC_per_N": 0.0, "largest_longitudinal_g_mV_m_per_N": 9.5, "largest_thickness_coupling_k2_percent": 0.0, "largest_shear_thickness_coupling_k2_percent": 0.2, "largest_clamped_film_e31f_C_per_m2": 0.09, "largest_harvesting_figure_GPa": 0.08, "e_C_per_m2": {"e14": -0.07, "e15": 0.04, "e31": 0.02, "e36": 0.03}, "d_pC_per_N": {"d14": -2.2, "d15": 1.2, "d31": 0.5, "d36": 0.8}, "elastic_constants_GPa": {"C11": 78.8, "C12": 47.9, "C13": 49.6, "C33": 78.2, "C44": 30.9, "C66": 31.8, "C16": 0.1}}, "structure": {"cell": {"a": 6.12, "c": 12.072}, "sites": [["Cu", "2a", 0, 0, 0], ["Au", "2c", 0, 0.5, 0.25], ["Al", "2b", 0, 0, 0.5], ["Al", "2d", 0, 0.5, 0.75], ["Te", "8g", 0.2388, 0.2521, 0.88]], "relaxed_in": "r²SCAN+rVV10", "starting_structure": "a calculated one from the Open Quantum Materials Database"}, "ground_state": {"method": "r²SCAN+rVV10", "program": "dft", "energy_above_hull_meV_per_atom": 24, "magnetic_order": "none"}, "notes_on_the_results": {"notes": ["The longitudinal e is largest in size along (x, y, z) = (0.34, 0.74, 0.58), at −0.05 C/m². Of that, +0.52 comes from the electrons with the atoms held, and −0.57 from the atoms' shifts.", "A plate's most nearly longitudinal thickness vibration has a coupling k² of under 0.1%, however the plate is cut. A shear thickness vibration's k² is up to 0.2%, with the normal along (x, y, z) = (0.50, 0.86, 0.00). Its motion is along (x, y, z) = (0.00, 0.00, 1.00), with an e of 0.08 C/m² in size and a stiffness at zero field of 30.9 GPa. The static permittivity along that normal is 11.4.", "In a film that its substrate holds in the plane, the transverse coefficient e₃₁,f, which is the charge on its faces for a stretch in the plane, is up to 0.09 C/m² in size, with the film's normal along (x, y, z) = (0.85, 0.00, 0.52). With that normal, e₃₁,f is −0.09 C/m² for a stretch along (x, y, z) = (−0.38, 0.67, 0.63), against +0.03 for one across that. Of the −0.09, +0.25 comes from the electrons with the atoms held, and −0.34 from the atoms' shifts, to which the vibration at 313 cm⁻¹ (91% Al, by kinetic energy) gives −0.20. The harvesting figure e₃₁,f²/ε is up to 0.08 GPa, with the normal along (x, y, z) = (0.09, 0.80, 0.59), where the film's relative permittivity is 11.3.", "In size, the largest longitudinal d is 0.9 pC/N, along (x, y, z) = (0.32, 0.75, 0.58). The largest voltage coefficient g of a plate with electrodes on its faces, which is d over the free crystal's permittivity, both along its normal, is 9.5 mV m/N, along (x, y, z) = (0.32, 0.75, 0.58). The largest shear coefficient of any cut is 2.5 pC/N in size, with the field along (x, y, z) = (0.50, 0.86, 0.00), and the shear in a plane that contains the field. The crystal isn't polar, so an equal pressure on all sides gives no polarisation.", "No total e here reaches 0.1 C/m², and two programs' values can differ by 0.02 C/m², so e and the figures that follow from it are rough."]}, "run_times": {"this_property": ["r²SCAN+rVV10 finite-difference Γ-point phonons with their ground state (8 atoms, 5×5×5 k-mesh): 55 s on 16 vCPUs (AMD EPYC).", "r²SCAN DFPT permittivity and Born charges with their ground state (8 atoms, 5×5×5 k-mesh, 7×7×7 k-mesh for the density and further k-points of its own for the field's response): 60 s on 16 vCPUs (AMD EPYC).", "r²SCAN+rVV10 single point with Berry-phase polarisation, 2 runs (8 atoms, 6×6×6 k-mesh): 49 to 68 s each on 4 vCPUs (Intel Xeon).", "r²SCAN+rVV10 single point with Berry-phase polarisation, 3 runs (8 atoms, 6×6×6 k-mesh): 11 to 21 s each on 16 vCPUs, summing to 45 s.", "Together these used 50 vCPU-minutes."]}}